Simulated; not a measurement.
{"step": "Si–Si + a free H atom → Si• + H–Si, or a bridge of H", "site": "a vacancy of O", "place": "3.0 Å into the amorphous SiO₂ from interface 1, the metal face, (0001), of Al₀.₂₅Ga₀.₇₅N under SiO₂", "stack": "SiO₂ on the polar faces of Al₀.₂₅Ga₀.₇₅N", "series": ["the reactions of one O vacancy (at O263, a vacancy of O) in a stack of SiO₂ on the polar faces of Al₀.₂₅Ga₀.₇₅N, by the reagent", "the step Si–Si + a free H atom → Si• + H–Si, or a bridge of H, at the O vacancy of amorphous SiO₂ in a stack of SiO₂ on the polar faces of Al₀.₂₅Ga₀.₇₅N, by its depth at interface 1, the metal face, (0001), of Al₀.₂₅Ga₀.₇₅N under SiO₂"], "model": "The clean cell has 266 atoms and is 11.5 × 11.5 Å in the plane. It repeats 12 Å of Al₀.₂₅Ga₀.₇₅N and 13 Å of amorphous SiO₂, with no vacuum. In the plane the Al₀.₂₅Ga₀.₇₅N has r²SCAN's lattice constant of GaN (a = 3.184 Å). About a quarter of each plane's cations are Al, at random, but its band edges are an ordered alloy's. The film is one small, fully bonded network of about 2.3 g/cm³, which stands in for the glass. Interface 1 has nine Ga–O and three Al–O bonds to the film. Interface 2 has seven N–Si and four N–Ga bonds to the film, with four Ga atoms in the film beside it. Both faces' bonding was chosen by counting electrons, to fill every bond and to offset the crystal's polarisation. The cell has one threefold Al atom and three threefold O atoms. The cell began with the bonds of a model of SiO₂ on the polar faces of GaN. That is one of 48 networks that were annealed by switching bonds under a model of springs, with six H atoms on chosen sorts of site. The learned potential PET-MAD relaxed the lowest, and r²SCAN chose among eight for a low energy, a clean gap, a small field in the channel and a usual density. The cell was aged until 47 anneals and pushes with PET-MAD proposed nothing that r²SCAN put 0.01 eV lower. r²SCAN then relaxed its atoms and its period. A real interface has many local structures, and this is only one.", "method": "Plane-wave PAW DFT in our DFT code, with waves that fade out about a cutoff of 510 eV and end at 561, the one k-point (¼, ¼, ¼) and 0.01 eV of Gaussian smearing. A model of springs sketched routes for this step, with its possible partners and the sides from which they meet. A learned potential followed those, and proposed 3 routes. The meta-GGA r²SCAN took a single point at each one's top, and relaxed the ends of the lowest 2, with all atoms free in a fixed lattice. It ran a climbing-image nudged elastic band of five inner images on 1 of them. The screened hybrid HSE06 then relaxed that route's ends and band again. The values in the double range-separated hybrid HISS and the long-range corrected hybrid LC-ωPBE are single points on HSE06's structures. The values in r²SCAN+rVV10 and the GGA RPBE are single points on r²SCAN's structures. The periodic images of each stage's fitted dipole are removed by this study's own model of layered dielectrics. Every functional's start, top and end were solved with a search for lower electronic states. This is one step at one site of one model, and another mechanism can be lower. The energies have no vibrations, tunnelling or temperature.", "known_errors": "Against 10 measured activation energies of H₂'s reaction with dangling bonds and of the H's loss, with zero-point terms, HSE06 was 0.35 eV off on average (16% of their size). That missed our marks, but beat predicting no change between like cases. The others' mean misses were: HISS 0.36 eV (17%), r²SCAN 0.39 eV (18%). At the Si and Ge of a channel, its barriers counted from H₂ in the gas were on average 0.33 eV too low (21%), and its energies to free an H atom 0.48 eV too high (18%). Some of the measured barriers count from H₂ dissolved in the oxide, which could move that first error by 0.1 eV (6%) either way. Those are all in Si, SiGe, SiC or SiO₂, and no other material's, passivant's or step's energy was checked. In 162 cases drawn at random, a wider search from another seed found a top over 0.1 eV lower in r²SCAN for 11, by up to 1.05 eV (65% of its barrier). In 124 cases, VASP's r²SCAN barrier on the same structures differed by 0.01 eV on average (0.9%). A site alone was relaxed once from the clean stack's structure, with no search for lower forms. ", "notes": ["The two paths differ in whether Ga150–O243 changes, so some of the functionals' spread may come from that."], "conventions": "The reaction energy is the end's less the start's. Each is this route's own local minimum, with the reactants or the products side by side, and their lowest form can lie well under it. Atoms keep their numbers in the clean stack, but for added ones and the site's own H, which follow those, and z runs across the layers. Each near atom is given in one periodic image, so a bond may cross the cell's edge. An IAO charge is an atom's charge in our DFT code's intrinsic atomic orbitals.", "bonds_in_HSE06": {"broken": ["Si178–Si181"], "formed": ["Si181–H267"]}, "barrier_eV": {"HSE06": 0.21, "HISS": 0.23, "LC-ωPBE": 0.23, "r²SCAN": 0.16, "r²SCAN+rVV10": 0.17, "RPBE": 0.27}, "reverse_barrier_eV": {"HSE06": 0.81, "HISS": 0.82, "LC-ωPBE": 0.8, "r²SCAN": 0.84, "r²SCAN+rVV10": 0.83, "RPBE": 0.96}, "reaction_energy_eV": {"HSE06": -0.61, "HISS": -0.58, "LC-ωPBE": -0.57, "r²SCAN": -0.69, "r²SCAN+rVV10": -0.66, "RPBE": -0.69}, "eV over the neutral site alone and a free H atom": {"start": {"HSE06": 0.06, "HISS": 0.04, "LC-ωPBE": 0.06, "r²SCAN": -0.06, "r²SCAN+rVV10": -0.15, "RPBE": 0.16}, "top": {"HSE06": 0.27, "HISS": 0.28, "LC-ωPBE": 0.29, "r²SCAN": 0.09, "r²SCAN+rVV10": 0.02, "RPBE": 0.43}, "end": {"HSE06": -0.55, "HISS": -0.54, "LC-ωPBE": -0.51, "r²SCAN": -0.75, "r²SCAN+rVV10": -0.81, "RPBE": -0.53}}, "agreement_of_the_functionals": {"spread_of_the_barrier": "0.11 eV, or 52% of HSE06's barrier", "all_give_the_reaction_energy_one_sign": true}, "paths": {"HSE06": {"distance_along_it_angstrom": [0.0, 1.59, 3.06, 4.6, 5.46, 6.42, 7.5], "uncorrected_energy_eV": [0.0, 0.04, 0.08, 0.21, -0.04, -0.38, -0.6], "lengths_angstrom": {"Si178–Si181": [2.37, 2.37, 2.37, 2.38, 2.49, 2.83, 3.19], "Si181–H267": [5.5, 4.09, 3.1, 2.17, 1.62, 1.49, 1.47]}}, "r²SCAN": {"distance_along_it_angstrom": [0.0, 1.46, 3.19, 4.56, 5.67, 6.77, 7.73], "uncorrected_energy_eV": [0.0, 0.02, 0.05, 0.16, -0.12, -0.52, -0.69], "lengths_angstrom": {"Ga150–O243": [2.46, 2.46, 2.4, 2.31, 2.23, 2.13, 2.1], "Si178–Si181": [2.37, 2.37, 2.36, 2.38, 2.5, 2.93, 3.22], "Si181–H267": [5.49, 4.33, 3.1, 2.29, 1.62, 1.48, 1.47]}}}, "hydrogen's_vibrations_in_r²SCAN": {"moving_atoms_with_all_others_held": ["H267"], "harmonic_modes_per_cm": {"start": [164, 204, 273], "top": ["180i", 289, 623], "end": [778, 872, 2215]}, "zero_point_energy_to_add_eV": {"barrier": {"H": 0.017, "D": 0.012}, "reverse_barrier": {"H": -0.183, "D": -0.129}, "reaction_energy": {"H": 0.2, "D": 0.141}}}, "rates": {"about": "Estimates as (kT/h) exp(−barrier/kT), with any zero-point term above, and with no entropy or tunnelling. They are for atoms that already lie as at that end, so the supply of a reactant isn't in them. A barrier under 0.15 eV has none, nor has a path with no top between its ends, or an end that is held or that lies over a dip. The isotope ratio is from the harmonic partition functions of the modes above. An error of 0.1 eV is a factor of 18 at 125 °C, and of 6 at 400 °C.", "forward at 125 °C": {"log10_per_second": {"HSE06": 10.0, "HISS": 9.8, "LC-ωPBE": 9.8, "r²SCAN": 10.7, "r²SCAN+rVV10": 10.6, "RPBE": 9.3}, "spread_in_decades": 1.4, "rate_over_that_with_D_for_every_moving_H": 1.3}, "forward at 400 °C": {"log10_per_second": {"HSE06": 11.4, "HISS": 11.3, "LC-ωPBE": 11.3, "r²SCAN": 11.8, "r²SCAN+rVV10": 11.7, "RPBE": 11.0}, "spread_in_decades": 0.8, "rate_over_that_with_D_for_every_moving_H": 1.4}, "reverse at 125 °C": {"log10_per_second": {"HSE06": 5.0, "HISS": 4.9, "LC-ωPBE": 5.1, "r²SCAN": 4.6, "r²SCAN+rVV10": 4.7, "RPBE": 3.1}, "spread_in_decades": 2.0, "rate_over_that_with_D_for_every_moving_H": 4.0}, "reverse at 400 °C": {"log10_per_second": {"HSE06": 8.5, "HISS": 8.4, "LC-ωPBE": 8.5, "r²SCAN": 8.2, "r²SCAN+rVV10": 8.3, "RPBE": 7.3}, "spread_in_decades": 1.2, "rate_over_that_with_D_for_every_moving_H": 2.2}}, "electrons_in_HSE06": {"gap of Al₀.₂₅Ga₀.₇₅N, eV": 3.72, "start": {"iao_charges": {"H267": 0.01, "Si178": 1.39, "Si181": 1.4}, "hirshfeld_spins": {"H267": 0.84}, "localised orbitals over the valence edge of Al₀.₂₅Ga₀.₇₅N": [{"eV": 0.19, "spin": "down", "filling": 1.0, "largest_shares": {"Si181": 0.22, "Si178": 0.22, "O154": 0.12, "O265": 0.07}}, {"eV": 0.19, "spin": "up", "filling": 1.0, "largest_shares": {"Si181": 0.22, "Si178": 0.22, "O154": 0.12, "O265": 0.07}}]}, "top": {"iao_charges": {"H267": 0.03, "Si178": 1.39, "Si181": 1.35}, "hirshfeld_spins": {"H267": 0.61, "Si181": 0.1}, "localised orbitals over the valence edge of Al₀.₂₅Ga₀.₇₅N": [{"eV": 0.1, "spin": "down", "filling": 1.0, "largest_shares": {"Si181": 0.2, "Si178": 0.19, "O154": 0.11, "O265": 0.09}}, {"eV": 0.96, "spin": "up", "filling": 1.0, "largest_shares": {"H267": 0.4, "Si178": 0.14, "Si181": 0.12, "O154": 0.06}}, {"eV": 5.07, "spin": "down", "filling": 0.0, "largest_shares": {"H267": 0.38}}]}, "end": {"iao_charges": {"H267": -0.2, "Si178": 1.36, "Si181": 1.59}, "hirshfeld_spins": {"Si178": 0.56, "O223": 0.09, "Si181": 0.08}, "localised orbitals over the valence edge of Al₀.₂₅Ga₀.₇₅N": [{"eV": 2.62, "spin": "up", "filling": 1.0, "largest_shares": {"Si178": 0.48, "H267": 0.14, "O223": 0.11, "O154": 0.07}}, {"eV": 5.67, "spin": "down", "filling": 0.0, "largest_shares": {"Si178": 0.33, "H267": 0.09, "O223": 0.07, "O154": 0.05}}]}}, "ends_in_HSE06": {"start": [{"atom": "H267", "bonds_angstrom": {}}, {"atom": "Si178", "bonds_angstrom": {"O219": 1.61, "O154": 1.649, "O223": 1.659, "Si181": 2.368}, "bond_angles_degrees": [102.2, 104.6, 108.3, 108.9, 115.7, 117.4]}, {"atom": "Si181", "bonds_angstrom": {"O264": 1.618, "O245": 1.627, "O265": 1.654, "Si178": 2.368}, "bond_angles_degrees": [97.3, 107.5, 108.8, 110.3, 113.0, 119.3]}], "end": [{"atom": "H267", "bonds_angstrom": {"Si181": 1.47}}, {"atom": "Si178", "bonds_angstrom": {"O219": 1.614, "O223": 1.651, "O154": 1.666}, "bond_angles_degrees": [102.9, 104.8, 120.6]}, {"atom": "Si181", "bonds_angstrom": {"H267": 1.47, "O245": 1.613, "O264": 1.614, "O265": 1.65}, "bond_angles_degrees": [101.0, 107.4, 107.7, 112.6, 112.7, 115.4]}]}, "near_atoms_in_HSE06_angstrom": {"start": {"H267": [1.27, -0.32, 4.2], "Si181": [-0.43, 2.12, -0.42], "O265": [1.14, 1.71, -0.71], "O250": [-0.31, -2.24, 0.14], "O264": [-0.79, 1.9, 1.14], "O219": [-1.92, -0.81, -1.26], "Si178": [-2.16, 0.79, -1.33], "Si197": [-1.27, -2.27, -1.19], "Si204": [1.85, 1.75, -2.18], "O241": [1.94, 0.27, -2.81], "O223": [-3.52, 0.97, -0.4], "Si190": [-0.62, 2.39, 2.66], "O232": [1.48, -2.48, 2.32], "O229": [-0.55, -2.56, -2.61], "O245": [-0.59, 3.7, -0.78], "O154": [-2.29, 1.12, -2.94], "O236": [-1.06, 1.15, 3.62], "O211": [3.11, 2.02, 1.31], "O231": [0.93, 2.76, 2.8], "O261": [0.85, 2.72, -2.96], "Si203": [-4.49, 0.77, 0.9], "Al144": [-1.54, 0.76, -4.51], "O224": [-4.13, 1.94, 1.99], "O234": [-1.47, 3.75, 2.91], "Si191": [-0.81, 5.06, -1.61], "O217": [3.08, 2.05, 3.95], "O257": [3.49, -2.24, 4.06], "O240": [4.51, 0.06, 5.06], "O160": [0.62, 0.05, 6.95]}, "top, those over 0.1 Å from the start": {"H267": [0.0, 0.0, 0.0], "O265": [1.22, 1.81, -0.71]}, "end, those over 0.1 Å from the start": {"H267": [-0.42, 1.18, -1.28], "Si181": [0.11, 2.24, -0.41], "O265": [1.72, 2.11, -0.7], "O264": [-0.36, 1.91, 1.1], "O219": [-2.07, -0.84, -1.18], "Si178": [-2.54, 0.7, -1.32], "Si204": [2.1, 1.89, -2.26], "O241": [2.08, 0.38, -2.81], "O223": [-4.0, 0.72, -0.54], "O229": [-0.56, -2.45, -2.59], "O245": [-0.47, 3.7, -0.79], "O154": [-2.45, 1.02, -2.95], "O236": [-1.1, 1.08, 3.49], "O211": [2.89, 1.98, 1.56], "O231": [0.88, 2.87, 3.12], "O261": [1.02, 2.83, -2.98], "Si203": [-4.76, 0.66, 0.89], "O224": [-4.19, 1.83, 1.9], "O234": [-1.55, 3.67, 2.75], "O217": [3.09, 2.08, 4.17]}}, "other_routes_in_r²SCAN": ["Its start had the H atom bonded to the stack, and not free."], "run_times": ["r²SCAN relaxation in our DFT code (266 atoms): 43 s on 16 vCPUs (AMD EPYC).", "r²SCAN single point with a search for lower states in our DFT code, 5 runs (265 to 266 atoms): 146 to 416 s each on 16 vCPUs (AMD EPYC, Intel Xeon).", "sketches of the reaction's routes from a model of springs: 6 s on 2 vCPUs (AMD EPYC).", "searches for saddles and their ends with a learned potential, and not DFT (266 atoms): 72 s on one shared H100.", "r²SCAN single point in our DFT code, 3 runs (266 atoms): 91 to 127 s each on 16 vCPUs (AMD EPYC, Intel Xeon).", "r²SCAN relaxation of a reaction's end in our DFT code, 5 runs (265 to 266 atoms): 128 to 572 s each on 16 vCPUs (AMD EPYC, Intel Xeon).", "r²SCAN elastic band in our DFT code (266 atoms): 1,238 s on 32 vCPUs (AMD EPYC).", "HSE06 relaxation in our DFT code (266 atoms): 25 s on one H100.", "HSE06 single point with a search for lower states in our DFT code (266 atoms): 35 s on one H200.", "HSE06 relaxation of a reaction's end in our DFT code, 2 runs (266 atoms): 402 to 935 s each on 32 vCPUs (AMD EPYC, Intel Xeon).", "HSE06 elastic band in our DFT code (266 atoms): 208 s on one H100.", "HSE06 single point with a search for lower states in our DFT code, 3 runs (266 atoms): 42 to 52 s each on one H100.", "HSE06 relaxation of a reaction's end in our DFT code (265 atoms): 845 s on 16 vCPUs (Intel Xeon).", "HSE06 single point with a search for lower states in our DFT code (265 atoms): 741 s on 32 vCPUs (AMD EPYC).", "HISS single point with a search for lower states in our DFT code, 4 runs (266 atoms): 52 to 73 s each on one H100.", "HISS single point with a search for lower states in our DFT code (265 atoms): 881 s on 32 vCPUs (AMD EPYC).", "RPBE single point with a search for lower states in our DFT code, 5 runs (265 to 266 atoms): 102 to 803 s each on 16 vCPUs (AMD EPYC, Intel Xeon).", "r²SCAN+rVV10 single point with a search for lower states in our DFT code, 5 runs (265 to 266 atoms): 148 to 275 s each on 16 vCPUs (AMD EPYC, Intel Xeon 6975P-C).", "LC-ωPBE single point with a search for lower states in our DFT code, 4 runs (265 to 266 atoms): 69 to 80 s each on one H100.", "LC-ωPBE single point with a search for lower states in our DFT code (266 atoms): 67 s on one H200.", "r²SCAN displacements of hydrogen in our DFT code, 3 runs (266 atoms): 420 to 739 s each on 16 vCPUs (AMD EPYC, AMD EPYC 9755, Intel Xeon)."]}